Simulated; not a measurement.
{"formula": "K2GeO2", "space_group": "P-1", "property": "spin–orbit splittings at the band edges", "method": {"name": "r²SCAN with spin–orbit coupling", "program": "dft", "known_error": "In our tests on 11 semiconductors with no atom heavier than tellurium, r²SCAN's split-off energies were typically 5% under the measured ones (in Carrier and Wei, arXiv:cond-mat/0403409), while its gaps are usually too narrow, and its spin splittings have had only one test against measurement (Sakano et al., arXiv:1205.3005)."}, "notes": ["The bands, and so the gap, were made self-consistent with spin–orbit coupling, with no atom moved.", "The crystal has an inversion, which with time reversal keeps every level twofold, so no band's spins are split.", "Coordinates of k are in the reciprocal axes of the conventional cell.", "The remaining notes are on the crystal's structure and ground state.", "The gap in r²SCAN is typically 20 to 30% too narrow, by our tests."], "values": {"r²SCAN_gap_without_the_coupling_eV": 2.13, "r²SCAN_gap_with_the_coupling_eV": 2.13, "valence_top_at": "zone-boundary point k = (0.5, 0, 0.5)", "conduction_bottom_at": "zone-boundary point k = (0.5, 0, 0.5)", "valence_spin_splitting_meV": 0, "valence_spin_splitting_coefficient_α_eV_Å": 0, "conduction_spin_splitting_meV": 0, "conduction_spin_splitting_coefficient_α_eV_Å": 0}, "structure": {"cell": {"a": 6.84, "b": 7.122, "c": 9.791, "alpha": 74.93, "beta": 72.36, "gamma": 61.99}, "sites": [["K", "2i", 0.0044, 0.2414, 0.0243], ["K", "2i", 0.025, 0.5316, 0.6802], ["K", "2i", 0.4598, 0.4252, 0.3663], ["K", "2i", 0.486, 0.9588, 0.2943], ["Ge", "2i", 0.0621, 0.0485, 0.6083], ["Ge", "2i", 0.4846, 0.6894, 0.0351], ["O", "2i", 0.1863, 0.8219, 0.4883], ["O", "2i", 0.2161, 0.2063, 0.5175], ["O", "2i", 0.3109, 0.398, 0.8555], ["O", "2i", 0.346, 0.4889, 0.1154]], "relaxed_in": "r²SCAN", "starting_structure": "a guess, made by putting other elements into another crystal's structure, and relaxing or resizing it with learned potentials"}, "ground_state": {"method": "r²SCAN", "program": "dft", "energy_above_hull_meV_per_atom": 51, "magnetic_order": "none"}, "notes_on_the_results": {"notes": ["Without the coupling, neither edge is a threefold level that lies clear of the other bands, so no split-off energy is given."]}, "run_times": {"this_property": ["r²SCAN+SOC single point with band energies (20 atoms, 32 k-points, with a search for the band edges over many further k-points): 31 s on 16 vCPUs (Intel Xeon)."]}}